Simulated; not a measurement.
{"formula": "Pu2Rh3Si", "space_group": "R-3m", "property": "Bader charges", "method": {"name": "r²SCAN, with Bader's analysis of the density", "program": "our DFT code", "known_error": "In our tests on over 100 crystals, our DFT code's and VASP's mean charges of an element differed by 0.01 e in the median, and by about 0.3 e at most, in perchlorates, where our DFT code's match a calculation with all the electrons."}, "notes": ["A Bader charge is not an oxidation state: in a salt it's usually smaller, and in an alloy it also counts how the atoms share the space.", "Our own script averages the atoms' charges, and gives any maximum of the density on a bond between two like atoms of a non-metal or metalloid to those atoms.", "Electrons between the atoms, as in an electride, count as an atom's unless the density has a maximum there.", "The values leave out spin–orbit coupling.", "The remaining notes are on the crystal's structure and ground state.", "A partly filled 5f shell has several states in r²SCAN, and a calculation can end in one that is up to 0.1 eV per atom above the lowest, with another gap and another ranking of the magnetic orders. In our tests, r²SCAN's volumes for metals with moments on plutonium ran from 6% too small to 10% too large.", "The ground state's moments on plutonium are the spins alone, without the orbital moments that spin–orbit coupling brings. The real moments on plutonium, and their order, may be quite different, and in many such metals they vanish.", "DFT can miss strong correlation in the 5f bands of plutonium, so the real states at the Fermi level may be quite different.", "r²SCAN can give a metal moments that are too large, or that the real one lacks, and can choose the wrong order."], "caution": "The crystal's structure or ground state is in some doubt; see the notes after the results.", "structure": {"cell": {"a": 5.594, "c": 11.418}, "sites": [["Pu", "6c", 0, 0, 0.3785], ["Rh", "9d", 0.5, 0, 0.5], ["Si", "3a", 0, 0, 0]], "relaxed_in": "r²SCAN", "starting_structure": "a calculated one from the Alexandria database"}, "values": {"mean_charges_e": {"Pu": 1.17, "Rh": -0.85, "Si": 0.22}, "mean_basin_volumes_Å3": {"Pu": 18.5, "Rh": 17.6, "Si": 13.2}}, "ground_state": {"method": "r²SCAN", "program": "our DFT code", "energy_above_hull_meV_per_atom": 0, "magnetic_order": "antiferromagnetic"}, "notes_on_the_results": {"notes": ["The remaining notes are on the crystal's structure and ground state.", "In its magnetic order, a distortion strains the crystal by up to 0.8% and shifts atoms by up to 0.03 Å, which is averaged out in the structure that is given."]}, "run_times": {"this_property": ["Our DFT code, r²SCAN single point with Bader charges (12 atoms, 420 k-points, spin-polarised): 60 s on 16 vCPUs (AMD EPYC)."]}}